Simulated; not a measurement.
{"formula": "CrVO3", "space_group": "P1", "property": "refractive index and optical absorption", "method": {"name": "r²SCAN+U by independent particles, moved to HSE06's gap, without excitons, local fields, phonons or spin–orbit coupling", "program": "dft", "known_error": "We have no test on magnets, and in our tests on 54 other crystals with direct gaps over 1.2 eV, it missed the refractive index measured below the gap by 3% on average."}, "notes": ["The onsets share the error of HSE06's gap. In our tests on 44 magnetic insulators of 3d metals, HSE06 missed the measured gap, mostly an edge of absorption, by 0.7 eV on average, and was usually too wide.", "Coordinates of k are in the reciprocal axes of the conventional cell.", "The remaining notes are on the crystal's structure and ground state.", "In our tests on oxides, the gap in r²SCAN with a U missed measured ones by 0.5 eV on average, and was about as often too wide as too narrow.", "r²SCAN+U can choose the wrong magnetic order, or give one to a crystal that really has none."], "caution": "Some of these results are doubtful; see the notes after them.", "structure": {"cell": {"a": 5.008, "b": 5.411, "c": 8.637, "alpha": 74.75, "beta": 89.98, "gamma": 62.7}, "sites": [["Cr", "1a", 0, 0, 0], ["Cr", "1a", 0.0432, 0.9187, 0.3503], ["Cr", "1a", 0.5005, 0.0025, 0.5023], ["Cr", "1a", 0.7907, 0.4171, 0.6002], ["V", "1a", 0.2412, 0.5086, 0.75], ["V", "1a", 0.2994, 0.4049, 0.1015], ["V", "1a", 0.5414, 0.9097, 0.8513], ["V", "1a", 0.7507, 0.5101, 0.253], ["O", "1a", 0.0519, 0.2054, 0.148], ["O", "1a", 0.0526, 0.2071, 0.4557], ["O", "1a", 0.0799, 0.21, 0.7998], ["O", "1a", 0.4517, 0.7113, 0.0506], ["O", "1a", 0.4894, 0.7129, 0.3989], ["O", "1a", 0.4981, 0.7123, 0.7024], ["O", "1a", 0.5482, 0.2104, 0.649], ["O", "1a", 0.5524, 0.2069, 0.952], ["O", "1a", 0.5953, 0.2071, 0.3025], ["O", "1a", 0.9513, 0.7108, 0.5489], ["O", "1a", 1.0004, 0.7037, 0.8997], ["O", "1a", 0.9956, 0.7105, 0.2048]], "relaxed_in": "r²SCAN+U (U = 1 eV on Cr and 1 eV on V)", "starting_structure": "a calculated one from the Materials Project"}, "values": {"refractive_index_at_long_wavelengths": 2.33, "electronic_permittivity": 5.42, "refractive_index_at_589_nm": 2.46, "refractive_index_at_589_nm_by_polarisation": {"at 56° from b": 2.43, "at 28° from a": 2.46, "at 18° from c": 2.49}, "birefringence_at_long_wavelengths": 0.042, "birefringence_at_589_nm": 0.061, "abbe_number": null, "onset_of_direct_absorption_at_1_per_μm_eV": 2.63, "onset_above_band_gap_eV": 0.05, "onset_of_direct_absorption_at_10_per_μm_eV": 3.06, "direct_absorption_at_589_nm_per_μm": 0, "efficiency_of_an_ideal_solar_cell_0.5_μm_thick_by_direct_absorption_percent": 9.5}, "ground_state": {"method": "r²SCAN+U", "program": "dft", "energy_above_hull_meV_per_atom": 7, "magnetic_order": "ferrimagnetic", "kind_of_order_is_decided_in_this_method": false}, "notes_on_the_results": {"notes": ["Every transition is moved up by 1.48 eV, which makes the least direct gap 2.60 eV, as in HSE06. The band gap in HSE06 is 2.58 eV, and without phonons nothing is absorbed between the two.", "The transition across r²SCAN+U's least direct gap, at the zone-boundary point k = (0, 0, 0.5), is weak: its Kane energy 2|p|²/m is 0.05 eV, as a mean over polarisations. No transition at that point up to 3.0 eV higher has a mean Kane energy of 1 eV.", "Some polarisation reaches 1 per μm at 2.60 eV, and at 2.79 eV all of them do, a spread of 0.19 eV. The first polarisation lies at 14° from a and the last at 32° from b, 77° apart.", "Up to 10 eV, the mean ε₂, smoothed by 0.1 eV, has peaks of 2.1 at 3.2 eV, 4.4 at 4.4 eV and 7.1 at 7.7 eV.", "The mean index rises by 0.1629 from 656 to 486 nm, for an Abbe number of 9.0, which doesn't count, since the crystal absorbs at or near those wavelengths.", "Sunlight (AM1.5G) offers 5.3 mA/cm² above the band gap of 2.58 eV, of which a film 500 nm thick on a mirror, with no reflection at its front, absorbs 4.5. With only the radiative loss of a perfect absorber with that gap, a film's efficiency would be 9.5%. That is as uncertain as the absorption near the edge.", "The shift exceeds the gap that it corrects, so the strength of the absorption near the edge is uncertain. Where that absorption is strong, the index is uncertain too, even at long wavelengths. In a magnet one shift for all transitions is crude, and those within an ion's own shell, which colour many such crystals, are missing.", "The remaining notes are on the crystal's structure and ground state.", "The magnetic order is undecided, since the lowest states are too close to rank with confidence.", "The gap depends on the order: in r²SCAN+U and on the same k-points, another state, with opposed spins and no net moment, has a gap that is 0.31 eV wider."]}, "run_times": {"this_property": ["HSE06 single point with band energies (20 atoms, 48 k-points, bands at 5 k-points, spin-polarised): 2.3 min on 16 vCPUs (AMD EPYC).", "r²SCAN+U single point with independent-particle optics (20 atoms, 224 k-points, 181 bands, k·p interpolation between the k-points, spin-polarised): 2.3 min on 16 vCPUs (AMD EPYC).", "r²SCAN+U single point with independent-particle optics (20 atoms, 224 k-points, 1 k-point for the optics, 65 empty bands, spin-polarised): 2.5 min on 16 vCPUs (AMD EPYC).", "Together these used 1.9 vCPU-hours."]}}